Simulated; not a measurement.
{"formula": "Ca2Sc2Bi2P", "space_group": "I4/mmm", "property": "optical response and colour of a metal", "method": {"name": "r²SCAN+rVV10", "program": "dft", "known_error": "In our tests on 21 metals, its reflectance near 633 nm missed the measured one by 4 percentage points in the median, but by 19 to 28 in copper, TiN and AuAl₂, and in an earlier test by 38 in VN."}, "notes": ["The spectrum is that of independent particles, without local fields or spin–orbit coupling. The free electrons' damping isn't calculated, but taken as 0.1 eV. The transitions between bands are smeared by 0.1 eV, and their lifetimes, which would smooth peaks and dips, are left out.", "A reflectance is a flat surface's at normal incidence, and the colour is that of its mirror reflection in daylight. They and ε are means over polarisations. The film is free-standing and has that mean ε, and the sunlight is AM1.5G. The sphere is far smaller than the wavelength, and a value for a range is a mean over photon energy. The dip is the lowest clear local minimum from 390 to 750 nm, and its place is only rough.", "The lowest plasmon is taken as the first energy at which ε₁ rises through zero with an ε₂ under 2, or under 5 if that zero is sharp. The strongest peak of energy loss can lie far higher. Over 8 eV ε₁ often grazes zero, so the plasmon can be many eV wide, and another zero could have counted. Its energy hasn't been tested against measurement."], "structure": {"cell": {"a": 4.9, "c": 16.277}, "sites": [["Ca", "4e", 0, 0, 0.1712], ["Sc", "4c", 0, 0.5, 0], ["Bi", "4e", 0, 0, 0.3687], ["P", "2a", 0, 0, 0]], "relaxed_in": "r²SCAN+rVV10", "starting_structure": "a calculated one from the Alexandria database"}, "values": {"unscreened_plasma_energy_of_free_electrons_eV": 2.29, "least_unscreened_plasma_energy_over_polarisations_eV": 0.9, "polarisation_of_plasmon_and_onset": "across c", "lowest_plasmon_eV": 13.52, "interband_onset_eV": null, "reflectance_percent": {"450 nm": 45, "550 nm": 37, "633 nm": 39, "650 nm": 40}, "permittivity_at_633_nm": {"ε1": 8.4, "ε2": 11}, "dip_in_reflectance": {"wavelength_nm": 400, "reflectance_percent": 41}, "interband_ε2": {"0.5 eV": 12, "0.75 eV": 7.2, "1 eV": 6.0, "1.25 eV": 7.6, "1.5 eV": 8.3, "2 eV": 11, "3 eV": 13, "5 eV": 6.3}, "colour_CIELAB": {"L*": 68, "a*": 2, "b*": -7, "C*": 8}, "sunlight_absorbed_by_an_opaque_piece_percent": 61, "daylight_through_a_10_nm_film_percent": 37, "width_of_hyperbolic_range_eV": 0.2, "absorption_of_a_small_sphere_in_water_um2_per_um3": {"400 to 700 nm": 12, "700 to 1350 nm": 4.9}, "mean_interband_ε2_from_800_to_2500_nm": 7.6}, "ground_state": {"method": "r²SCAN+rVV10", "program": "dft", "energy_above_hull_meV_per_atom": 58, "magnetic_order": "none"}, "notes_on_the_results": {"notes": ["The free electrons' plasma energy is 2.29 eV (2.7 across c and 0.9 along c). The plasmon is given for light polarised across c, where the crystal conducts best. That polarisation's ε₁ first rises through zero at 0.85 eV, but with an ε₂ of 7.7 that is too damped to count as a plasmon. The lowest zero that is sharp, or has little loss, is the plasmon at 13.52 eV.", "Up to 8 eV, the mean ε₂ of the transitions between bands has a local peak of 15 at 2.7 eV. For light polarised across c, the ε₂ of the transitions between bands is already over 1 at 0.3 eV, the lowest energy that is looked at, so no onset is given. A clear window, in which it stays under 1 just above the plasmon, is looked for only where the plasmon lies under 5 eV.", "At 633 nm, depending on the polarisation, it reflects 41% across c and 36% along c, a contrast of 4 points by the unrounded values.", "Between 0.5 and 5 eV, a small sphere of it in water absorbs with its most prominent peak at 0.82 eV, where its cross-section for each volume is 7.2 μm² per μm³ and ε is −1.4 + 8.2i for the polarisation that absorbs most. By 5 eV that cross-section has risen further, to 81. The sphere's plasmon needs ε₁ near −3.5 and a small ε₂.", "From 0.35 eV to 0.55 eV the crystal is hyperbolic: ε₁ is negative for one polarisation and positive for another, and in both larger in size than ε₂. The loss matters least at 0.38 eV, where ε is −43 + 34i across c and 9.3 + 7.1i along c. Its lower end is set by the positive ε₁, and just beyond it ε is 7.6 + 8.3i along c. Its upper end is set by the negative ε₁, and just beyond it ε is −16 + 17i across c."]}, "run_times": {"this_property": ["r²SCAN+rVV10 single point with independent-particle optics (7 atoms, 392 k-points, 196-point k-mesh for the optics, 115 bands, k·p interpolation between the k-points): 63 s on 4 vCPUs (AMD EPYC)."]}}